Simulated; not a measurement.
{"formula": "CsBaPSe4", "space_group": "P2_1/m", "property": "Bader charges", "method": {"name": "r²SCAN+rVV10, with Bader's analysis of the density", "program": "our DFT code", "known_error": "In our tests on over 100 crystals, our DFT code's and VASP's mean charges of an element differed by 0.01 e in the median, and by about 0.3 e at most, in perchlorates, where our DFT code's match a calculation with all the electrons."}, "notes": ["Sites are numbered by element in the order of the structure's list, and are given only where an element's atoms differ by 0.05 e or more.", "A Bader charge is not an oxidation state: in a salt it's usually smaller, and in an alloy it also counts how the atoms share the space.", "Our own script averages the atoms' charges, and gives any maximum of the density on a bond between two like atoms of a non-metal or metalloid to those atoms.", "The remaining notes are on the crystal's structure and ground state.", "The gap in r²SCAN+rVV10 is typically 20 to 30% too narrow, by our tests."], "values": {"mean_charges_e": {"Cs": 0.82, "Ba": 1.47, "P": 0.54, "Se": -0.71}, "charges_of_unlike_sites_e": {"Se1": -0.77, "Se2": -0.68, "Se3": -0.69}, "mean_basin_volumes_Å3": {"Cs": 39.1, "Ba": 27.2, "P": 14.5, "Se": 36.9}}, "structure": {"cell": {"a": 6.774, "b": 7.143, "c": 10.049, "beta": 110.01}, "sites": [["Cs", "2e", 0.1753, 0.25, 0.4094], ["Ba", "2e", 0.2823, 0.25, 0.9672], ["P", "2e", 0.6651, 0.25, 0.7902], ["Se", "2e", 0.8272, 0.25, 0.0256], ["Se", "2e", 0.8845, 0.25, 0.6739], ["Se", "4f", 0.4647, -0.0011, 0.7414]], "relaxed_in": "r²SCAN+rVV10", "starting_structure": "a calculated one from the Open Quantum Materials Database"}, "ground_state": {"method": "r²SCAN+rVV10", "program": "our DFT code", "energy_above_hull_meV_per_atom": 0, "magnetic_order": "none"}, "run_times": {"this_property": ["Our DFT code, r²SCAN+rVV10 single point with Bader charges (14 atoms, 90 k-points): 22 s on 16 vCPUs (AMD EPYC)."]}}